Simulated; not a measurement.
{"formula": "Cu2CdSiTeS3", "space_group": "Cm", "property": "surface energy and band edges", "of": {"face": "(1 1 -1)", "terminations": ["half a plane of Cd, with S at 0.90 Å beneath it as cut", "half a plane of Cd, with S at 0.61 Å beneath it as cut"]}, "method": {"name": "r²SCAN on a slab, with HSE06 for the band edges that are marked so", "program": "dft", "known_error": "In our tests on ten faces, ionisation energies were on average 0.4 eV off in HSE06 and 0.8 in r²SCAN, and up to 1.1 and 1.7 too low (MgO), and seven faces' affinities 0.3 and 0.4 eV off on average, and up to 0.9 and 1.2; the surface energy is untested."}, "notes": ["The cut leaves half of one plane on each side, and a face that ends in a whole plane can have very different values.", "The cut breaks 5.8 Cu–S (2.31 to 2.33 Å), 4.4 Cd–S (2.55 to 2.60 Å) and 1.5 Cd–Te (2.77 Å) bonds per nm², for the two new faces together.", "The slab's two sides differ, so its energy and stress are their means, and any pair of numbers is in the order of the terminations.", "The slab is bare and stoichiometric. A learned potential (PET-OMat) chose its cut and starting positions, from which r²SCAN relaxed it, with its middle held. A reconstruction may have been missed.", "The values leave out spin–orbit coupling.", "The remaining notes are on the crystal's structure and ground state.", "r²SCAN puts Cu's and Ag's filled d levels too high, so such a compound's gap is typically 0.6 to 1.1 eV too narrow, and can close."], "caution": "Some of these results are doubtful; see the notes after them.", "structure": {"cell": {"a": 7.997, "b": 7.938, "c": 6.551, "beta": 125.76}, "sites": [["Cu", "4b", 0, 0.2243, 0], ["Cd", "2a", 0.4897, 0, 0.4568], ["Si", "2a", 0.9613, 0, 0.4619], ["Te", "2a", 0.3454, 0, 0.7517], ["S", "2a", 0.8821, 0, 0.7249], ["S", "4b", 0.3495, 0.2834, 0.2149]], "relaxed_in": "r²SCAN", "starting_structure": "a calculated one from the Open Quantum Materials Database", "slab": {"atoms": 80, "thickness_A": 24.7, "surface_cell": {"a": 6.76, "b": 10.29, "gamma": 79.8}}}, "values": {"mean_surface_energy_J_per_m2": 0.46, "ionisation_energy_eV": [5.1, 4.84], "electron_affinity_eV": [4.07, 3.81], "ionisation_energy_hse06_eV": [5.59, 5.36], "electron_affinity_hse06_eV": [3.88, 3.65], "mean_tensile_surface_stress_averaged_over_directions_N_per_m": -0.3, "outer_atoms_move_out_from_slab_middle_A": [{"Cd": -1.34}, {"Cd": -1.11}]}, "ground_state": {"method": "r²SCAN", "program": "dft", "energy_above_hull_meV_per_atom": 58, "magnetic_order": "none"}, "notes_on_the_results": {"notes": ["Relaxing moves Cd atoms by up to 1.8 Å, so the values are of a face that has rearranged, and may no longer end as it was cut."]}, "run_times": {"this_property": ["The learned potential PET-OMat, first guess at the structure, which DFT may not use (8 atoms): 11 s on 4 vCPUs (AMD EPYC).", "The learned potential PET-OMat, screening and relaxations of candidate slabs, 4 runs (at most 128 atoms): from 70 s (1 face) to 6.1 min (13 faces) on 16 vCPUs (AMD EPYC), summing to 11 min.", "r²SCAN single point, 10 runs: from 8 s (8 atoms, 64 k-points) to 87 s (32 atoms, 8 k-points, cell with vacuum) on 4 vCPUs, summing to 6.6 min.", "r²SCAN single point, 15 runs: from 17 s (48 atoms, 4 k-points, cell with vacuum) to 7.8 min (80 atoms, 48 k-points, cell with vacuum) on 16 vCPUs, summing to 35 min.", "r²SCAN single point (48 atoms, 15 k-points, cell with vacuum): 4 s on one H100 GPU.", "r²SCAN relaxation in a fixed cell, 4 runs (cell with vacuum): from 38 s (48 atoms, 6 k-points, 7 steps) to 3.8 min (64 atoms, 12 k-points, 7 steps) on 16 vCPUs, summing to 7.0 min.", "r²SCAN relaxation in a fixed cell, 2 runs (6 k-points, cell with vacuum, 7 steps): 65 s (32 atoms) and 2.4 min (48 atoms) on 4 vCPUs.", "r²SCAN single point with band energies, 3 runs (cell with vacuum): from 1.9 min (48 atoms, 8 k-points, bands at 22 k-points) to 4.5 min (80 atoms, 6 k-points, bands at 17 k-points) on 16 vCPUs (Intel Xeon), summing to 9.8 min.", "r²SCAN single point with band energies, 2 runs (8 atoms, bands at 1 k-point): 8 s (45 k-points) and 12 s (100 k-points) on 4 vCPUs (Intel Xeon 6975P-C).", "HSE06 single point with band energies (8 atoms, 100 k-points, bands at 2 k-points): 28 s on 16 vCPUs (AMD EPYC).", "HSE06 single point, 3 runs (cell with vacuum): from 94 s (48 atoms, 4 k-points) to 4.7 min (48 atoms, 6 k-points) on 16 vCPUs (Intel Xeon), summing to 7.8 min.", "Together these used 20 vCPU-hours and 4 s of an H100.", "These runs were for 5 cuts of its faces together."]}}